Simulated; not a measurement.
{"formula": "Ca2DyUO6", "space_group": "R3", "property": "refractive index and optical absorption", "method": {"name": "r²SCAN+U by independent particles, moved to HSE06's gap, without excitons, local fields, phonons or spin–orbit coupling", "program": "our DFT code", "known_error": "We have no test on magnets or with 4f electrons held in the core, and in our tests on 54 other crystals with direct gaps over 1.2 eV, it missed the refractive index measured below the gap by 3% on average."}, "notes": ["Spin–orbit coupling, which is left out, splits a partly filled f shell, and may change the gap and this spectrum markedly.", "The onsets share the error of HSE06's gap. We have no test on such magnets, and in our tests on four magnetic dioxides of actinides HSE06 missed the measured gap by 0.3 eV on average.", "Coordinates of k are in the reciprocal axes of the conventional cell.", "The remaining notes are on the crystal's structure and ground state.", "Dy is calculated as trivalent, with its 4f electrons held in the core, so their moment and levels are left out. Its PAW file is pslibrary's, regenerated with an added f projector that was set by agreement with VASP.", "The ground state's moments on uranium are the spins alone, without the orbital moments that spin–orbit coupling brings. The real moments on uranium, and their order, may be quite different, or they may vanish.", "The ground state's band edges weren't searched for again with spin–orbit coupling, so its gap with that may be too wide. VASP's runs for spin–orbit coupling didn't start from the ground state's filling of the orbitals, and with a U they may have ended in others.", "In our tests on UO₂, CeO₂ and CeF₃, the gap in r²SCAN+U was about 1 to 3 eV too narrow (against the measured gaps in Chen and Kaltsoyannis, J. Phys. Chem. C 126, 11426, 2022; Lukens et al., Chemical Science, 2023; and Itoh et al., Journal of Luminescence, 2009).", "With spin–orbit coupling a gap in r²SCAN+U is usually too narrow, so it needn't be nearer the real one than the gap without.", "The ground state's values with spin–orbit coupling are our DFT code's without it, plus the changes that VASP finds in r²SCAN+U, since our DFT code can't add it with our PAW files that hold 4f electrons in the core.", "r²SCAN+U can choose the wrong magnetic order, or give one to a crystal that really has none."], "caution": "The crystal's structure or ground state is in some doubt; see the notes after the results.", "structure": {"cell": {"a": 5.826, "c": 14.972}, "sites": [["Ca", "3a", 0, 0, 0], ["Ca", "3a", 0, 0, 0.4963], ["Dy", "3a", 0, 0, 0.2186], ["U", "3a", 0, 0, 0.7141], ["O", "9b", 0.0563, 0.3489, 0.7834], ["O", "9b", 0.0631, 0.6956, 0.2873]], "relaxed_in": "r²SCAN+U (U = 1 eV on uranium)", "starting_structure": "a calculated one from the Alexandria database"}, "values": {"refractive_index_at_long_wavelengths": 1.93, "electronic_permittivity": 3.72, "refractive_index_at_589_nm": 1.96, "refractive_index_at_589_nm_by_polarisation": {"across c": 1.97, "along c": 1.95}, "birefringence_at_long_wavelengths": 0.016, "birefringence_at_589_nm": 0.016, "abbe_number": 37, "onset_of_direct_absorption_at_1_per_μm_eV": 4.28, "onset_above_band_gap_eV": 0.23, "onset_of_direct_absorption_at_10_per_μm_eV": 5.7, "direct_absorption_at_589_nm_per_μm": 0, "efficiency_of_an_ideal_solar_cell_0.5_μm_thick_by_direct_absorption_percent": 0.0}, "ground_state": {"method": "r²SCAN+U", "program": "our DFT code", "energy_above_hull_meV_per_atom": 2, "magnetic_order_without_4f_moments": "ferromagnetic", "kind_of_order_is_decided_in_this_method": false}, "notes_on_the_results": {"notes": ["Every transition is moved up by 1.29 eV, which makes the least direct gap 4.06 eV, as in HSE06. That is also its band gap, to within 0.02 eV.", "The transition across r²SCAN+U's least direct gap, at a point near k = (0, 0, 1.16), is forbidden or nearly so: its Kane energy 2|p|²/m is under 0.01 eV. The first transition at that point whose mean Kane energy is 1 eV or more lies 2.73 eV higher.", "The polarisations' onsets lie close together: their spread, from where one reaches 1 per μm to where all do, is 0.07 eV.", "Up to 11 eV, the mean ε₂, smoothed by 0.1 eV, has peaks of 3.8 at 6.2 eV and 5.0 at 8.7 eV.", "In a magnet one shift for all transitions is crude, and those within an ion's own shell, which colour many such crystals, are missing. With uranium, spin–orbit coupling could lower the edge by anything from almost nothing to about 1.2 eV, and no value from this spectrum is corrected for that. If p, d or f levels of uranium form a band edge, spin–orbit coupling mixes them, which can brighten a weak or forbidden transition, though not one that parity forbids. The 4f electrons of Dy are held in the core, so every transition from or to them is missing, and the real crystal can absorb light below these onsets. r²SCAN+U misplaces the f levels of uranium, so the transitions from or to them are unreliable.", "The remaining notes are on the crystal's structure and ground state.", "The magnetic order is undecided, since the lowest states are too close to rank with confidence.", "The gap depends on the order: in r²SCAN+U and on the same k-points, another state, with opposed spins and no net moment, has a gap that is 0.09 eV wider."]}, "run_times": {"this_property": ["Our DFT code, HSE06 single point with band energies, 2 runs (10 atoms, 4×4×4 k-mesh, bands at 3 k-points, spin-polarised): 94 s to 2.6 min each on 16 vCPUs (Intel Xeon).", "Our DFT code, PBEsol+U single point, 2 runs (10 atoms, 16 k-points, spin-polarised): 8 to 11 s each on 4 vCPUs (Intel Xeon).", "Our DFT code, PBEsol+U search for the lowest filling of the orbitals (10 atoms, 16 k-points, spin-polarised, light settings): 11 s on 4 vCPUs (Intel Xeon).", "Our DFT code, r²SCAN+U single point with independent-particle optics, 2 runs (10 atoms, 392 k-points, spin-polarised): 43 s (1 k-point for the optics, 44 empty bands) and 5.2 min (59 empty bands, k·p interpolation between the k-points) on 16 vCPUs (Intel Xeon).", "Together these used 2.7 vCPU-hours."]}}